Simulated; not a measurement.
{"formula": "K3Mo10O30", "space_group": "C2/m", "property": "relaxed structure and ground state", "method": {"name": "LAK", "program": "VASP 6.6.1", "in_general": "The crystal is relaxed with density functional theory in VASP, a plane-wave PAW code, using LAK, a meta-GGA functional, with spin. DFT starts from a learned potential's guess (PET-MAD or PET-OMat) where that lies near the starting structure, and from the starting structure too where the guess goes far. A few collinear magnetic orders are tried wherever a moment survives, and the relaxation keeps the starting symmetry unless such an order lowers it. All this is at 0 K, for perfectly ordered crystals, without zero-point energy, spin–orbit coupling, a Hubbard U or long-range dispersion forces. VASP gives the energies, forces and stresses, and our own optimiser moves the atoms and the cell, with the stress corrected for the finite cutoff.", "caveats": ["The ground state's runs didn't search the filling of the open d or f shell, so a state of lower energy, perhaps with a gap, may have been missed."]}, "structure": {"cell": {"a": 18.374, "b": 7.554, "c": 9.994, "beta": 118.25}, "sites": [["K", "2a", 0, 0, 0], ["K", "4i", 0.3122, 0, 0.7764], ["Mo", "4i", 0.2714, 0, 0.3286], ["Mo", "8j", 0.08, 0.2442, 0.4509], ["Mo", "8j", 0.1371, 0.2513, 0.8496], ["O", "4e", 0.25, 0.25, 0], ["O", "4i", 0.0806, 0, 0.4879], ["O", "4i", 0.1409, 0, 0.8306], ["O", "4i", 0.18, 0, 0.1644], ["O", "4i", 0.2463, 0, 0.473], ["O", "4i", 0.345, 0, 0.1868], ["O", "4i", 0.4102, 0, 0.5109], ["O", "8j", 0.0369, 0.2548, 0.6484], ["O", "8j", 0.0887, 0.2792, 0.9554], ["O", "8j", 0.1013, 0.2435, 0.304], ["O", "8j", 0.1861, 0.2596, 0.6562]], "relaxed_in": "LAK", "starting_structure": "a measured one from the Crystallography Open Database", "before_relaxation": {"space_group": "C2/m", "cell": {"a": 18.255, "b": 7.564, "c": 9.894, "beta": 117.6}, "sites": [["K", "2a", 0, 0, 0], ["K", "4i", 0.3118, 0, 0.7803], ["Mo", "4i", 0.2741, 0, 0.3264], ["Mo", "8j", 0.0795, 0.2446, 0.4572], ["Mo", "8j", 0.1385, 0.2501, 0.8463], ["O", "4e", 0.25, 0.25, 0], ["O", "4i", 0.0801, 0, 0.4891], ["O", "4i", 0.1412, 0, 0.8305], ["O", "4i", 0.1809, 0, 0.1633], ["O", "4i", 0.2502, 0, 0.474], ["O", "4i", 0.3437, 0, 0.187], ["O", "4i", 0.4109, 0, 0.5067], ["O", "8j", 0.0379, 0.254, 0.6459], ["O", "8j", 0.0884, 0.2821, 0.9508], ["O", "8j", 0.1014, 0.2444, 0.3085], ["O", "8j", 0.1853, 0.2578, 0.661]]}}, "values": {"volume_Å3_per_atom": 14.21, "density_g_per_cm3": 4.23, "formation_energy_eV_per_atom": -2.231, "band_gap_eV": 0.0, "magnetic_order": "ferromagnetic", "net_spin_moment_μB_per_formula_unit": 0.99, "largest_atomic_spin_moment_μB": 0.12}, "measured": ["Measured at an unlisted temperature: a = 18.255 Å, b = 7.564 Å, c = 9.894 Å and β = 117.60° (Zeitschrift für Kristallographie 149, 127, 1979; COD 8103530). The relaxed volume is 0.9% larger. In the measured cell, the relaxed fractional coordinates put every atom within 0.07 Å of its measured place."], "notes_on_the_results": {"notes": ["Relaxed K₃Mo₁₀O₃₀: space group C2/m, 43 atoms in the primitive cell, 14.21 Å³ per atom, 4.23 g/cm³", "Neighbours: K1 has 10 O (4 at 2.83, 2 at 2.91 and 4 at 3.28 Å) [2 more O at 3.70 Å]. K2 has 10 O (7 at 2.68 to 2.94 and 3 at 3.44 to 3.50 Å) [5 more O at 3.82 to 3.85 Å]. Mo1 has 6 O (2 at 1.70 to 1.71, 2 at 1.95 and 2 at 2.33 to 2.38 Å, the nearest two 106° apart) [MoO₆ octahedron, uneven bonds, angles 72 to 106°]. Mo2 has 6 O (5 at 1.69 to 2.06 and 1 at 2.45 Å) [MoO₆ octahedron, uneven bonds, angles 73 to 111°]. Mo3 has 6 O (1 at 1.69, 4 at 1.90 to 1.98 and 1 at 2.49 Å) [MoO₆ octahedron, uneven bonds, angles 71 to 104°]. O1 and O2 have 2 Mo at 1.88 to 1.90 Å (158 to 180° apart). O3 has 2 Mo at 1.91 Å (166° apart) and 1 K at 3.44 Å. O4 and O5 have 1 Mo at 1.70 to 1.71 Å and 1 K at 2.68 to 2.91 Å. O6 and O7 have 3 Mo (2 at 1.96 to 1.97 and 1 at 2.33 to 2.38 Å, the nearest two 145 to 160° apart). O8 has 3 Mo (1 at 1.89, 1 at 1.98 and 1 at 2.45 Å, the nearest two 144° apart). O9 has 1 Mo at 1.69 Å and 2 K at 2.83 and 2.94 Å. O10 has 1 Mo at 1.69 Å and 2 K at 2.85 and 3.28 Å. O11 has 3 Mo (1 at 1.95, 1 at 2.06 and 1 at 2.49 Å, the nearest two 107° apart) and 1 K at 2.83 Å. The shortest Mo–Mo distance is 3.22 Å and K–Mo 3.88 Å.", "Formation energy: −2.231 eV per atom, from bcc K (space group Im-3m), bcc Mo (space group Im-3m) and O₂ molecules.", "Magnetism: undecided, since a doubled cell would be over our limit of 80 atoms, and so no order that alternates from cell to cell was tried. The results here are for the lowest order that was found without doubling the cell, which is ferromagnetic, with a net moment of 0.99 μB per formula unit (μ₀M = 0.019 T). There too, the lowest states are too close to rank with confidence. The pairs that O bridges at over 140° are Mo–O–Mo at 3.69 Å (158°) and 3.87 Å (160°). The moments within atomic spheres, whose radii are about 0.4 of each atom's shortest bond and so grow with it, are Mo2 0.12, O2 −0.04 μB.", "No state is clearly lower than this one, of those found from seven collinear starts. On the structure relaxed from parallel spins, rougher runs with fewer k-points give the states these energies in meV per magnetic atom: parallel, 0; no moments, +3.5. With each relaxed and with the full k-points, the best other state lies 0.1 meV per magnetic atom higher. One rougher run, whose opposed spins are slight within the atomic spheres, ended 2.2 meV per magnetic atom above parallel spins, and isn't counted among the other states. The atoms that count as magnetic here are 2/5 of the Mo.", "Band gap (LAK): none, so it is a metal. Its Fermi level lies about 1.3 eV above a gap of about 0.9 eV, with 3 electrons between them for every 43 atoms. The density of states at the Fermi level, averaged over about 0.1 eV, is 0.07 per eV per atom. Its spin polarisation is 60%, in favour of the minority spin. It is on the verge of being a half-metal, and isn't counted as one: the majority spin has a gap of 0.13 eV, with the Fermi level within 0.05 eV of its lower edge."]}, "run_times": {"this_calculation": ["The learned potential PET-MAD, first guess at the structure, which DFT may not use (43 atoms): 21 s on 4 vCPUs (AMD EPYC).", "VASP, LAK single point, 9 runs (43 atoms): from 10 min (30 k-points, light settings) to 43 min (100 k-points) on 16 vCPUs (AMD EPYC), summing to 3.3 h.", "VASP, LAK single point (43 atoms, 100 k-points, spin-polarised): 49 min on 32 vCPUs (AMD EPYC).", "The learned potential PET-OMat, finite-difference Hessian to precondition DFT's relaxation, 2 runs (43 atoms): 17 to 18 s each on 4 vCPUs (AMD EPYC).", "VASP, LAK relaxation, 2 runs (43 atoms, 36 k-points): 30 min (4 steps) and 64 min (spin-polarised, 7 steps) on 32 vCPUs (AMD EPYC).", "VASP, LAK single point with band energies (43 atoms, 100 k-points, bands at 148 k-points, spin-polarised): 2.3 h on 32 vCPUs (AMD EPYC).", "Together these used 202 vCPU-hours."]}}